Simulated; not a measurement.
{"step": "SiHI3* → SiHI2* + I*", "face": "ZrSi₂(021)", "about": "Part of a network of reactions for the thermal atomic layer deposition of ZrSi2 on itself. The slab was cut from the crystal at rev-vdW-DF2's lattice (a = 3.698, b = 14.789, c = 3.674 Å), and is 8.9 Å thick, with its lowest 56% of atoms held and Si outermost. In rev-vdW-DF2 it had the lowest surface energy, by only 2.8%, of 36 endings of 9 low-index faces that aren't polar, each in its smallest cell, at chemical potentials midway between those of the film's equilibria with its two neighbouring solids. In rev-vdW-DF2's tests of this slab with Cl, CO and an adatom, a finer k-mesh than the energies' moved an energy of adsorption by up to 0.02 eV (1.3%), a wider cell (where the site was the same) by 0.03 eV (2.3%), and more held layers by 0.10 eV (7.1%), where the percentages are of those energies' mean size. By rev-vdW-DF2's static energies this ending would take up more Si even at the film's Si-poor limit, so a lone fragment here binds to a face that would probably be partly covered.", "method": "Plane-wave PAW DFT in our DFT code. rev-vdW-DF2 made the structures and vibrations, from starts that learned potentials proposed, and r²SCAN+rVV10, optB88-vdW and RPBE are single points on those structures. optB88-vdW is close kin to rev-vdW-DF2, so their agreement shows little, and RPBE has no dispersion, so it binds large fragments too weakly. A star marks what is adsorbed. Each fragment is alone in its cell on a clean face, where a film that grows is crowded and rough. Energies are electronic, with no zero-point energy unless they say so. The slab is Zr18Si36, with its lowest 30 atoms held, in a cell of 0.92 nm² by 25 Å, with a dipole correction. Its k-mesh is 2×2 shifted for structures and 3×3 for energies, which are extrapolated from a Gaussian smearing of 0.2 eV. Each energy had a search for lower electronic states. rev-vdW-DF2's also tested for a magnet, and the other methods have spin only where it found one. Wavenumbers are with the slab held still, so by the reduced mass the stretch of a bond to one of its atoms is too low, by up to about half where that atom is much the lighter. Reactants and products are each at their lowest found, and apart, from runs that aren't among those timed here. For a metal complex that any cycle doses, a whole silane, H2, O2, O3 and N2O, that is only among the forms in which it lands from the gas. Free molecules and solids were relaxed in rev-vdW-DF2 too, in cells and meshes of their own, and each method has one cutoff for them and the slab. Atoms count as bonded within 1.22 times the sum of their covalent radii plus 0.1 Å, and hollows of different stacking aren't told apart.", "search": "The learned potential PET-MAD began 18 scans and 40 guesses with the bonds half made, and refined the lowest, which it also tried at 24 other places. Another learned potential climbed from 32 copies of the lowest tops. DFT tried 4 of the lowest paths, and a lower one may exist. Moves between sites and conformers are taken to be faster than the step. One calculator jumped between all these structures, which is the likely cause of any warning on its trajectory's energy.", "known_errors": ["Against 15 barriers of small molecules on Ru, Rh, Ir and NiAl, derived from measurements (three are those of functionals that match molecular beams, one of them RPBE), the mean absolute error was 0.41 eV (46% of the mean size) in rev-vdW-DF2, 0.50 (55%) in r²SCAN+rVV10, 0.35 (39%) in optB88-vdW and 0.16 (18%) in RPBE. On average rev-vdW-DF2 put the 7 from the gas 0.56 eV (77%) too low, the 5 splittings on the surface 0.29 eV (31%) too low and the 3 recombinations 0.28 eV (22%) too high. In rev-vdW-DF2, 29 differences between them of over 0.2 eV (0.87 on average) were 58% off, and 86% had the right sign. So rev-vdW-DF2 missed our pass mark (0.2 eV and 25%, with differences under 50% off and 85% right in sign). RPBE met it. Trends between faces are barely tested. No measured case had a halogen, a precursor or a large ligand, or was on Mo or a silicide.", "A random 162 steps were searched again on PET-MAD alone, about three times as hard and from another seed. In rev-vdW-DF2 its top was over 0.1 eV lower (about 14% of a typical barrier) in 24, and that much higher in 11. Only 10 of the lower ones were converged saddles that lead to the products, and those were at most 0.5 eV lower.", "As a test of the program alone, VASP made r²SCAN+rVV10 single points on the same structures for 1099 steps of smaller fragments without spin. Its barriers differed from our DFT code's by a mean 0.004 eV (0.6% of their mean size), and by at most 0.03."], "outcome": "On the lowest proposed path DFT found no saddle, and its start relaxed straight to the products. The top is no stationary point: DFT relaxed it with its reacting coordinates held where PET-MAD's path was highest, and with springs on any other bond within the adsorbate that was about to part.", "reaction_energy_eV": {"rev-vdW-DF2": -1.78, "r²SCAN+rVV10": -2.04, "optB88-vdW": -1.74, "RPBE": -1.94, "range": "0.30 eV, 16% of their mean size (0.30 eV without RPBE)", "signs": "agree"}, "in_rev-vdW-DF2": {"apart": {"SiHI3*": "I to 1 Zr (×3)", "I*": "I to 1 Si and 1 Zr", "SiHI2*": "Si to 1 Si and 1 Zr; H to 1 Zr"}, "along_the_path": {"top": {"eV_against_the_top_on_the_structures_mesh": 0.0, "parting_Si2–I5_Å": 2.53, "bonded": "H to 1 Zr; I to 1 Si and 1 Zr"}, "after": {"eV_against_the_top_on_the_structures_mesh": -1.04, "parting_Si2–I5_Å": 4.12, "bonded": "Si to 1 Si and 1 Zr; I to 1 Si; I to 1 Si and 1 Zr"}}, "at_the_top": {"bonds_to_the_slab_Å": {"H3–Zr(s)": [2.21], "I5–Si(s)": [3.05], "I5–Zr(s)": [3.12]}, "own_bonds_Å": {"I1–Si2": 2.47, "Si2–H3": 1.53, "Si2–I4": 2.49, "Si2–I5": 2.53}, "bader_charge_e": -0.23, "bader_charges_e": {"I1": -0.43, "Si2": 1.57, "H3": -0.65, "I4": -0.4, "I5": -0.33}, "work_function_eV": {"clean": 4.95, "with_it": 4.74}, "d_band_centre_of_the_bonded_atoms_when_clean_eV": 1.31, "largest_move_of_a_slab_atom_Å": 0.22, "wavenumbers_cm-1": "11 15 19 31 34 43 65 77 86 202 344 357 502 737 1864", "structure_Å": "I1 0.00 0.00 3.81; Si2 -0.68 1.94 2.44; H3 -1.23 1.27 1.18; I4 -2.60 3.15 3.47; I5 1.43 3.20 1.82; Zr(s) -1.11 1.40 -1.03; Zr(s) 0.97 4.44 -1.00; Si(s) 3.30 2.96 -0.57"}}, "notes": ["SiHI3* is taken as it lands from the gas, with no full bond from its Si to the slab. A form with one may be much lower, and may be the one in which it lands on another face.", "In RPBE the reactant lies above the free molecule at this structure, so that method's rates here mean little.", "In RPBE the top lies below the reactants or the products, so the barrier is only the rise to the higher of those."], "run_times": ["a search for a fragment's poses with the learned potential PET-MAD (59 atoms): 318 s on 16 vCPUs (AMD EPYC).", "a search for a step's saddles with the learned potential PET-MAD (59 atoms): 1,109 s on 16 vCPUs (AMD EPYC).", "rev-vdW-DF2 search for a saddle and its ends in our DFT code, with the learned potential PET-MAD choosing the steps, 2 runs (59 atoms): 84 to 462 s each on 16 vCPUs (AMD EPYC).", "rev-vdW-DF2 relaxation of a slab in our DFT code (54 atoms): 18 s on 16 vCPUs (AMD EPYC).", "rev-vdW-DF2 single point on a slab in our DFT code, with a search for lower electronic states, 3 runs (54 to 59 atoms): 11 to 244 s each on 16 vCPUs (AMD EPYC, Intel Xeon).", "r²SCAN+rVV10 single point on a slab in our DFT code, with a search for lower electronic states, 2 runs (54 to 59 atoms): 47 to 105 s each on 16 vCPUs (AMD EPYC, Intel Xeon).", "optB88-vdW single point on a slab in our DFT code, with a search for lower electronic states, 2 runs (54 to 59 atoms): 22 to 50 s each on 16 vCPUs (AMD EPYC, Intel Xeon).", "RPBE single point on a slab in our DFT code, with a search for lower electronic states, 2 runs (54 to 59 atoms): 16 to 33 s each on 16 vCPUs (AMD EPYC).", "searches for saddles and their ends with a learned potential, and not DFT (59 atoms): 22 s on one shared H100.", "rev-vdW-DF2 force constants of an adsorbate by finite differences in our DFT code (59 atoms): 209 s on 16 vCPUs (Intel Xeon)."]}